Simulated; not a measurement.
{"formula": "Ag2GaAlTe4", "space_group": "I-4", "property": "point defect", "of": {"defect": "N on Te's site"}, "method": {"name": "r²SCAN+rVV10 supercell at one k-point, searched from several starting structures in PBEsol, corrected for its size, and set against HSE06's band edges", "program": "VASP 6.6.1, with our DFT code for the band edges and the permittivity, and pydefect 0.10.1 for the correction", "known_error": "Twenty-four acceptors' levels were 0.26 eV from measured ones on average, and mostly too deep; formation energies were 0.5 eV off for Schottky and Frenkel pairs, nearly all in halides, and a like calculation of neutral oxygen vacancies was 0.8 eV off."}, "notes": ["Charges from +1 to −1 were calculated, in a supercell of 48 atoms whose images lie 11.7 Å apart. There, at one mean-value k-point, away from Γ, VASP relaxed seven defect structures with PBEsol, and then, with r²SCAN+rVV10, the best at each charge that the defect held. A relaxation stops, often at its first step in the second functional, once it is predicted to gain under 4 meV more in the first or 8 meV in the second, and that gain is counted. One that runs out of steps may have up to 50 meV left. The size correction (after Kumagai and Oba) uses a static permittivity of 10.6 to 10.8 by axis.", "N₂ is taken as no richer than at 1000 K and 1 bar, and all else is at 0 K.", "Only the nearest neighbours are listed, so longer bonds may be left out.", "The remaining notes are on the crystal's structure and ground state.", "r²SCAN+rVV10 puts Cu's and Ag's filled d levels too high, so such a compound's gap is typically 0.6 to 1.1 eV too narrow, and can close.", "With spin–orbit coupling a gap in r²SCAN+rVV10 is usually too narrow, so it needn't be nearer the real one than the gap without."], "caution": "Some of these results are doubtful; see the notes after them.", "structure": {"cell": {"a": 6.339, "c": 12.021}, "sites": [["Ag", "2a", 0, 0, 0], ["Ag", "2c", 0, 0.5, 0.25], ["Ga", "2b", 0, 0, 0.5], ["Al", "2d", 0, 0.5, 0.75], ["Te", "8g", 0.2305, 0.25, 0.6254]], "relaxed_in": "r²SCAN+rVV10", "starting_structure": "a calculated one from the Open Quantum Materials Database"}, "values": {"host_band_gap_eV": 1.64, "stable_charges": [0, -1], "transition_levels": [{"charges": "0/-1", "above_valence_band_eV": 0.05, "below_conduction_band_eV": 1.59, "kind": "shallow acceptor"}], "formation_energy_with_fermi_level_at_valence_band_top_eV": {"0": 3.87, "-1": 3.92}, "formation_energy_with_fermi_level_in_mid_gap_eV": 3.09, "growth_for_these_energies": {"favours_the_defect": "most", "chemical_potentials_from_elements_at_0_K_eV": {"N": -1.89, "Te": 0.0}, "in_equilibrium_with": ["elemental Te", "solid AgGaTe₂ from the Materials Project", "solid Ag₂Te from the Materials Project", "solid AlN from the Materials Project"]}}, "ground_state": {"method": "r²SCAN+rVV10", "program": "our DFT code", "energy_above_hull_meV_per_atom": 1, "magnetic_order": "none"}, "notes_on_the_results": {"notes": ["Aligned by the mean electrostatic potential, HSE06's valence-band top lies 0.29 eV below r²SCAN+rVV10's, and its conduction-band bottom 0.18 eV above r²SCAN+rVV10's, whose gap is 1.18 eV with the supercell's settings. These values leave out spin–orbit coupling, which narrows the ground state's gap by 0.17 eV. Unless it is said below, a deep level stays put while those edges move, so its depth changes by that edge's shift.", "The level (0/−1) is shallow: no deeper state of its hole was found by a search that began in PBEsol, and a hydrogen-like model with a calculated band mass of 0.4 free-electron masses binds it by roughly 0.048 eV.", "At a charge of −1, it has 1 Al at 1.83 Å, 1 Ga at 1.91 Å and 2 Ag at 2.27 Å, where Te had 1 Al at 2.62 Å, 1 Ga at 2.63 Å and 2 Ag at 2.77 Å, and lies 0.4 Å off the site, and 2 Ag atoms have moved 0.8 Å towards the defect's site.", "With the Fermi level at the valence-band top, the formation energy is 5.13 eV at a charge of +1. By these runs that charge is never stable, and in a larger cell the defect may not keep it."]}, "run_times": {"this_property": ["Our DFT code, r²SCAN single point, 2 runs (8 atoms): 11 s (36 k-points) and 14 s (144 k-points) on 4 vCPUs.", "Our DFT code, r²SCAN single point with band energies, 3 runs (8 atoms): from 9 s (75 k-points, bands at 4 k-points) to 19 s (36 k-points, bands at 62 k-points) on 4 vCPUs (AMD EPYC), summing to 39 s.", "Our DFT code, HSE06 single point with band energies (8 atoms, 75 k-points, bands at 4 k-points): 2.1 min on 16 vCPUs (AMD EPYC).", "Our DFT code, r²SCAN DFPT Γ-point phonons, permittivity and Born charges with their ground state (8 atoms, 5×5×5 k-mesh, 7×7×7 k-mesh for the density and further k-points of its own for the field's response): 86 s on 16 vCPUs (AMD EPYC).", "pydefect, finite-size charge corrections, 6 runs: 2 s each on 4 vCPUs (Intel Xeon), summing to 12 s.", "Its runs, timed or not, include those on the perfect crystal, and any on an element, but not those behind its hull of competing phases."]}}